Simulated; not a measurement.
{"property": "capture of carriers at a defect's level", "host": "β-Ga₂O₃", "formula": "Ga2O3", "space_group": "C2/m", "defect": "C on a site of O next to Ti on a site of Ga", "symbol": "C_O–Ti_Ga", "level": "(+1/0)", "lies_on": "site 2 of Ga's 2 kinds (6 O at a mean 2.00 Å in the crystal) and site 3 of O's 3 kinds (3 Ga at a mean 1.87 Å in the crystal)", "series": ["Capture at the levels of C_O–Ti_Ga in β-Ga₂O₃", "Capture at the (+1/0) level of C_O in β-Ga₂O₃, alone and with a neighbouring defect", "Capture at the (+1/0) level of Ti_Ga in β-Ga₂O₃, alone and with a neighbouring defect"], "method": "Every value is calculated by DFT, and not measured, in our plane-wave PAW DFT code. Each is under its method's name: the screened hybrid HSE06; DD-r²SCAN, which is r²SCAN with a share of 1/ε∞ = 0.265 of unscreened exact exchange; the middle-range hybrid HISS; or plain r²SCAN, whose gap is too narrow. The cell has 170 sites, on r²SCAN's lattice, with one mean-value k-point and smooth cutoffs centred on 510 eV (HSE06 and HISS) and 540 eV (DD-r²SCAN and r²SCAN). Each charge's start came from a search of many sites, shapes and spins in r²SCAN and HSE06, on an earlier build. HSE06 relaxed those starts. To find two states that a downhill path joins, one charge's structure is then given the other charge and relaxed. Each method relaxed both states at those spins, and followed each along the line through the minima, with closed shells kept unpolarised. Lower electronic states were searched for at both minima's structures, and not at the other points. The points take a looser SCF tolerance than the default, which moved a test's energy by under 0.2 meV. Where the carrier leaves its orbital on the defect, the difference of the two curves is extended as a straight line. Levels have Kumagai and Oba's correction (Phys. Rev. B 89, 195205), and count from that method's own band edges. The ions beyond the cell are added, as a second vibration that a point charge displaces, to the relaxation energies, Huang–Rhys factors, light, barriers and cross-sections. Cross-sections follow Alkauskas, Yan and Van de Walle (Phys. Rev. B 90, 075202), on each method's anharmonic curves. All take HSE06's electron–phonon coupling with the bands within 26 meV of the edge, uncorrected for the cell's charge, and a point charge's Sommerfeld factor at HSE06's harmonic mean mass. That analysis is by our own code. There is no spin–orbit coupling, dispersion term, vibrational entropy or narrowing of the gap by vibrations.", "lab_check": {"result": "This kind missed most of the marks that were set before it was compared with measurements. Only its levels passed. The figures are HSE06's, mostly for Si, Ge and GaN, and no gate oxide or silicon nitride was checked.", "levels": "Passed in HSE06 and DD-r²SCAN, and missed in the other two. 55 of 57 were found, and missed by 0.13 eV on average (10% of the gap), and by up to 0.67. DD-r²SCAN's missed by 0.13, HISS's by 0.18 and r²SCAN's by 0.28. Differences within a host missed by 0.14 eV, which is 90% of their mean size, though those over 0.2 eV had the right sign in 93% of pairs. The only three in oxides (Ga₂O₃ and ZnO) were all about 0.4 eV too shallow (34 to 71% of their depth). HSE06's gaps of GaN and AlN are 8% too narrow, and the other hybrids' 5 to 16% too wide. Oxides' gaps may be further off.", "relaxation_energies": "Missed. 20 were too large by 0.17 eV on average (53% of the measured mean), as an offset and not a factor, and the other hybrids' were larger still. In GaN about 0.07 eV of that comes from how the measured ones are defined. Changes within a host were good to 28%, and those over 0.1 eV had the right sign in 96% of pairs. Ten phonon energies were 37% too low, largely as they leave out the ions beyond the cell.", "light": "Missed. All 16 energies were too low, by 0.45 eV on average (17%; DD-r²SCAN's missed by 12% and HISS's by 11%) and by up to 1.3 in ZnO, though changes over 0.2 eV within a host all had the right sign. Ten widths in GaN were within 11% on average, but their order was unreliable.", "cross_sections": "Missed badly. 30 of 44 got a value. The 16 that release under three times their relaxation energy were off by a median factor of 10, and by up to 10⁵. The other 14 were off by a median factor of about 6,000, and by up to 10¹⁰ or more, nearly all too low, as were all 7 at attractive centres.", "barriers": "Missed. The cross-sections' own had a value for only 11, which missed by 0.02 eV on average, or as much as their size. Of the 16 classical barriers on the curves, 8 were under 0.1 eV, and the rest were 0.12 to 2.3 eV. So a high barrier or a small cross-section here doesn't show that the real capture is slow."}, "known_error": "A random sample, of 69 levels of 25 defects, was repeated in HSE06 in a cell about twice as large, at one k-point. In gaps over 2 eV the levels moved by 0.3% of the gap on average, the relaxation energies by 1.5% of their mean and the barriers by 5% of theirs. In narrower gaps those were 1.3%, 7% and 27%, the last mostly in a few cases. Cross-sections typically moved under twofold, but at worst by over 10⁵ (in Ge). By the later, fuller set of those repeats, about one in nine distances between the minima, and one in seven Huang–Rhys factors, moved by 10% or more. Searching 26 crossings in all coordinates changed their barriers by about 20% of their mean, and lowered 5 by over 0.1 eV. In a small cell, VASP's HSE06 repeated 172 sums of the two relaxation energies to 0.3% of their mean in the wider gaps, and to 0.5% in the narrower. In one more it ended in another electronic state, and was 55% higher. A barrier that rests on an extended curve is rough. Searching 61 defects again, with three times the random moves, found a lower state at 7 of their 183 stable charges (4%).", "definitions": "Q is the mass-weighted distance along the straight line from the higher charge's minimum (x = 0) to the lower's (x = 1). A charge's relaxation energy is its energy at the other's structure above its own minimum. Its phonon energy is from the cell's curvature along Q about that minimum, and its Huang–Rhys factor counts the phonons in its relaxation. A barrier on the curves is the least classical energy at which the two states meet, with the carrier at its band's edge. Tunnelling or a crossing off the line can make a real activation energy far lower, and a repulsive centre's field adds to it. Marcus's is (released − λ)²/4λ, for the mean relaxation energy λ, where the two are within twofold. A capture is inverted if it releases more than the final charge's relaxation energy. Light's energies are vertical ones, between the level and that band's edge. They're given where they lie in the gap and both charges keep the carrier on the defect, and don't show that it glows. A width is at half height, for a Gaussian. It takes one vibration along the line for all those in the cell, and so is narrower than they would give wherever soft and stiff ones both take part. A cross-section is for direct capture by many phonons alone, into one final structure, and is the coefficient over √(3kT/m), with the density-of-states mass. It leaves out capture through excited or hydrogen-like states, other vibrations, Auger capture and light, so a real one can be far larger. The carrier is taken to be in its band, though many oxides trap holes by themselves. A host's atom between the sites, with an empty site beside it, has sometimes just swung aside by about 1 Å, with its bonds whole. A small v is a vacancy.", "notes_with_values_in_HSE06_unless_they_name_another_method": ["In this host HSE06 traps a hole with no defect, about 0.24 eV from its band's edge. So a defect binds one only by as much as its level is deeper than that.", "Some of these results are doubtful; see the notes after them."], "band_gap_eV": {"HSE06": 4.21, "DD-r²SCAN": 5.54, "HISS": 5.39, "r²SCAN": 3.02}, "level_above_valence_band_eV": {"HSE06": 3.31, "DD-r²SCAN": 3.79, "HISS": 3.87, "r²SCAN": 2.24}, "distance_between_the_minima_u½Å": {"HSE06": 4.02, "DD-r²SCAN": 4.01, "HISS": 4.09, "r²SCAN": 3.9}, "longest_move_of_an_atom_Å": {"HSE06": 0.6, "DD-r²SCAN": 0.58, "HISS": 0.59, "r²SCAN": 0.58}, "part_of_each_relaxation_energy_from_ions_beyond_the_cell_eV": 0.3, "states": [{"charge": 1, "net_spin_μB": 0, "structure_in_HSE06": "One C lies 0.68 Å from a 3-fold site of O, with 1 O at 1.53 Å, 2 Ga at 1.97 Å and 1 Ti at 2.04 Å. One Ti lies on a 6-fold site of Ga, with 5 O at 1.89 to 2.14 Å and 1 C at 2.04 Å. Those two atoms are 2.04 Å apart.", "relaxation_energy_eV": {"HSE06": 2.1, "DD-r²SCAN": 2.05, "HISS": 2.18, "r²SCAN": 1.77}, "phonon_energy_meV": {"HSE06": 79, "DD-r²SCAN": 76, "HISS": 80, "r²SCAN": 71}, "Huang_Rhys_factor": {"HSE06": 27.0, "DD-r²SCAN": 27.0, "HISS": 27.0, "r²SCAN": 24.0}}, {"charge": 0, "net_spin_μB": 1, "structure_in_HSE06": "One C lies on a 3-fold site of O, with 2 Ga at 1.90 Å and 1 Ti at 1.91 Å. One Ti lies on a 6-fold site of Ga, with 1 C at 1.91 Å and 5 O at 1.91 to 2.14 Å. Those two atoms are 1.91 Å apart.", "relaxation_is_a_rough_one_from_an_extended_curve_in": "HSE06 and r²SCAN", "relaxation_energy_eV": {"HSE06": 2.31, "DD-r²SCAN": 1.78, "HISS": 1.51, "r²SCAN": 2.25}, "phonon_energy_meV": {"HSE06": 33, "DD-r²SCAN": 35, "HISS": 35, "r²SCAN": 33}, "Huang_Rhys_factor": {"HSE06": 64.0, "DD-r²SCAN": 46.0, "HISS": 38.0, "r²SCAN": 63.0}}], "electron_capture": {"reaction": "C_O–Ti_Ga(+1) + e⁻ → C_O–Ti_Ga(0)", "centre": "attractive", "energy_released_eV": {"HSE06": 0.89, "DD-r²SCAN": 1.75, "HISS": 1.52, "r²SCAN": 0.78}, "barrier_rests_on_an_extended_curve_in": "HSE06, DD-r²SCAN, HISS and r²SCAN", "barrier_on_the_curves_eV": {"DD-r²SCAN": "0.0 to 0.1, by where the extension begins", "HISS": "0.0 to 0.2, by where the extension begins"}, "Marcus's_barrier_eV": {"HSE06": 0.19, "DD-r²SCAN": 0.0, "HISS": 0.01, "r²SCAN": 0.19}, "absorbed_light_that_frees_the_carrier_eV": {"HSE06": 3.0, "DD-r²SCAN": 3.8, "HISS": 3.7, "r²SCAN": 2.55}, "doubts_on_the_cross_section": "An attractive centre often captures much faster through its hydrogen-like states.", "direct_multiphonon_cross_section_at_300_K_cm²": {"HSE06": 5e-20, "r²SCAN": 5.9e-20}, "in_HSE06": {"coupling_eV_per_u½Å": 0.027, "coupling_taken_at": "C_O–Ti_Ga(0)", "Sommerfeld_factor_at_300_K": 7.7, "coefficient_at_300_K_cm³_per_s": 1.1e-12, "cross_section_cm²": {"150 K": 4.4e-23, "450 K": 1.9e-18}, "its_activation_energy_near_300_K_eV": 0.26}}, "hole_capture": {"reaction": "C_O–Ti_Ga(0) + h⁺ → C_O–Ti_Ga(+1)", "centre": "neutral", "energy_released_eV": {"HSE06": 3.31, "DD-r²SCAN": 3.79, "HISS": 3.87, "r²SCAN": 2.24}, "barrier_on_the_curves_eV": {"HSE06": "not found, as the level stops moving", "DD-r²SCAN": "not found, as the level stops moving", "HISS": "not found, as the level stops moving"}, "Marcus's_barrier_eV": {"HSE06": 0.14, "DD-r²SCAN": 0.46, "HISS": 0.56, "r²SCAN": 0.01}, "emitted_light_eV": {"HSE06": 1.21, "DD-r²SCAN": 1.74, "HISS": 1.69, "r²SCAN": 0.47}, "its_width_at_0_K_eV": {"HSE06": 0.44, "DD-r²SCAN": 0.44, "HISS": 0.44}, "absorbed_light_that_frees_the_carrier_eV": {"HISS": 5.38}, "doubts_on_the_cross_section": "In r²SCAN the curves cross close to the minimum at which the coupling was taken, where a coupling that is linear in the move vanishes, so the cross-section may be off tenfold or more, mostly by being too small.", "direct_multiphonon_cross_section_at_300_K_cm²": {"r²SCAN": 3.6e-18}, "in_HSE06": {"coupling_eV_per_u½Å": 0.0064, "coupling_taken_at": "C_O–Ti_Ga(0)", "Sommerfeld_factor_at_300_K": 1.0}}, "agreement_between_methods": {"the_level_lies": {"in the gap's upper half": "HSE06, DD-r²SCAN, HISS and r²SCAN"}, "the_electron's_capture_is": {"not inverted": "HSE06, DD-r²SCAN and r²SCAN", "inverted": "HISS"}, "the_hole's_capture_is": {"inverted": "HSE06, DD-r²SCAN, HISS and r²SCAN"}, "range_of_λ_among_the_hybrids_as_percent_of_its_mean": 18}, "atoms_in_HSE06": {"orbital_that_takes_the_carrier": "By Löwdin's projections at x = 0.4 and one k-point, which can make like atoms differ, it has 36% on C1 (mostly p), 30% on Ti1 (mostly d) and 13% on O1 (mostly p), and 1% on the half of the atoms that is furthest from the defect.", "bonds_and_near_distances_that_change_most_Å_from_+1_to_0": ["O1–C1 1.529 → 2.679", "Ga5–O1 2.227 → 1.952", "Ga4–O1 1.975 → 1.841", "Ga3–O1 1.971 → 1.841", "C1–Ti1 2.036 → 1.915", "O4–Ti1 2.000 → 2.087"], "columns": "atom | place at x = 0, in Å from the defect's middle | move to x = 1, in Å | moments at x = 0 and 1, in μB | Bader charges likewise", "nearest_atoms": ["C1 | -1.00 0.00 0.20 | 0.07 0.00 -0.59 | 0.00 0.56 | -0.78 -1.26", "Ti1 | 1.00 0.00 -0.20 | -0.02 0.00 -0.04 | 0.00 0.16 | 2.29 2.27", "O1 | -1.36 0.00 1.68 | -0.18 0.00 0.53 | 0.00 0.05 | -1.21 -1.33", "O2 | 1.23 1.49 -1.33 | 0.11 0.03 -0.01 | 0.00 0.02 | -1.31 -1.31", "O3 | 1.23 -1.50 -1.33 | 0.11 -0.03 -0.01 | 0.00 0.02 | -1.31 -1.31", "Ga1 | -1.92 1.51 -0.68 | -0.05 0.04 -0.08 | 0.00 0.04 | 1.79 1.80", "Ga2 | -1.91 -1.51 -0.68 | -0.06 -0.04 -0.08 | 0.00 0.04 | 1.79 1.80", "O4 | 2.86 -0.01 0.53 | 0.04 0.00 0.04 | 0.00 0.01 | -1.33 -1.36", "O5 | 0.88 -1.56 1.27 | -0.05 0.03 -0.01 | 0.00 0.01 | -1.34 -1.35", "O6 | 0.87 1.55 1.27 | -0.05 -0.02 -0.01 | 0.00 0.01 | -1.34 -1.35", "Ga3 | -0.49 -1.57 2.50 | -0.06 0.05 0.03 | 0.00 0.01 | 1.97 1.98", "Ga4 | -0.49 1.57 2.51 | -0.06 -0.05 0.02 | 0.00 0.01 | 1.97 1.98", "Ga5 | -3.58 0.00 1.87 | 0.11 0.00 0.06 | 0.00 0.00 | 2.03 2.05"]}, "curves_in_HSE06": {"columns": "x | Q in u½Å | the cell's energy in eV above its own minimum, of C_O–Ti_Ga(+1) | of C_O–Ti_Ga(0). Brackets mark a point that the curve leaves out, as one charge's electrons are changing their state there or before it, and a dash one that wasn't obtained.", "points": ["-0.34 | -1.36 | 2.684 | (3.974)", "-0.27 | -1.10 | 1.455 | (2.746)", "-0.20 | -0.79 | 0.611 | (1.901)", "-0.17 | -0.67 | 0.413 | (1.702)", "0.00 | 0.00 | 0.000 | (1.269)", "0.20 | 0.80 | 0.252 | (1.224)", "0.40 | 1.61 | 0.684 | 0.819", "0.60 | 2.41 | 1.101 | 0.365", "0.80 | 3.22 | 1.469 | 0.088", "1.00 | 4.02 | 1.808 | 0.000", "1.25 | 5.03 | 2.237 | 0.127", "1.55 | 6.22 | 2.832 | 0.590", "1.85 | 7.43 | 3.611 | 1.408", "2.15 | 8.64 | (4.653) | 2.624"]}, "host_crystal": {"primitive_cell_Å": ["0.0000 3.0398 0.0000", "-1.3888 0.0000 5.6410", "6.1283 -1.5199 0.0022"], "supercell_matrix": [[-2, -2, -1], [-4, 1, 0], [1, -1, -2]], "nearest_image_Å": 12.6, "means_over_directions_in_r²SCAN": {"optical_permittivity": 3.78, "static_permittivity": 11.0, "mean_longitudinal_optical_phonon_meV": 80}, "masses_of_one_band_and_valley_in_HSE06": {"electron": {"density_of_states": 0.27, "harmonic_mean": 0.27}, "hole": {"density_of_states": 3.7, "harmonic_mean": 3.6}}}, "notes_on_the_results": {"notes_with_values_in_HSE06_unless_they_name_another_method": ["C_O–Ti_Ga(0) is never the lowest charge (a negative U), by at least 0.08 eV: +1 and -1 are equal at 3.23 eV from the valence band's edge, though their lowest states and its own aren't all on one kind of site.", "When the lowest C_O–Ti_Ga(+1) was given an electron, it relaxed to a state 0.74 eV above the lowest C_O–Ti_Ga(0).", "In HSE06, DD-r²SCAN and HISS the level stops moving along the line before it reaches the valence band. An excited state, which an extended curve may follow, or other motions could still take it there, so this doesn't show that holes are captured slowly.", "In HSE06, DD-r²SCAN and HISS the carrier changes its orbital on the defect between the minima. The curves keep to one orbital, so barriers beyond that change are less sure."]}, "run_times": ["HSE06 relaxation and search for lower electronic states in our DFT code, 4 runs (170 atoms): 25 to 50 s each on one H100.", "HSE06 in our DFT code: both charges' relaxations, the points of both curves, and the searches for lower electronic states (170 atoms): 229 s on one H100.", "HSE06 relaxation of the perfect supercell, and band edges in the primitive cell, in our DFT code (170 atoms): 19 s on one H200.", "HSE06 electron–phonon couplings with the band edges in our DFT code (170 atoms): 119 s on one H100.", "DD-r²SCAN in our DFT code: both charges' relaxations, the points of both curves, and the searches for lower electronic states (170 atoms): 433 s on one H100.", "DD-r²SCAN relaxation of the perfect supercell, and band edges in the primitive cell, in our DFT code (170 atoms): 17 s on one H200.", "HISS in our DFT code: both charges' relaxations, the points of both curves, and the searches for lower electronic states (170 atoms): 338 s on one H100.", "HISS relaxation of the perfect supercell, and band edges in the primitive cell, in our DFT code (170 atoms): 51 s on one H200.", "r²SCAN in our DFT code: both charges' relaxations, the points of both curves, and the searches for lower electronic states (170 atoms): 984 s on 32 vCPUs (Intel Xeon 6975P-C).", "r²SCAN relaxation of the perfect supercell, and band edges in the primitive cell, in our DFT code (170 atoms): 20 s on 32 vCPUs (AMD EPYC)."]}